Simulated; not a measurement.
{"formula": "BaYAgTe3", "space_group": "Cmcm", "property": "point defect", "of": {"defect": "N on Te's site", "site": ["Te", "4c", 0, 0.0797, 0.25]}, "method": {"name": "r²SCAN+rVV10 supercell at one k-point, searched from several starting structures in PBEsol, corrected for its size, and set against HSE06's band edges", "program": "VASP 6.6.1, with our DFT code for the band edges and the permittivity, and pydefect 0.10.1 for the correction", "known_error": "Twenty-four acceptors' levels were 0.26 eV from measured ones on average, and mostly too deep; formation energies were 0.5 eV off for Schottky and Frenkel pairs, nearly all in halides, and a like calculation of neutral oxygen vacancies was 0.8 eV off."}, "notes": ["Charges from +1 to −1 were calculated, in a supercell of 48 atoms whose images lie 10.1 Å apart. There, at one mean-value k-point, away from Γ, VASP relaxed eleven defect structures with PBEsol, and then, with r²SCAN+rVV10, the best at each charge that the defect held. A relaxation stops, often at its first step in the second functional, once it is predicted to gain under 4 meV more in the first or 8 meV in the second, and that gain is counted. One that runs out of steps may have up to 50 meV left. The size correction (after Kumagai and Oba) uses a static permittivity of 13.5 to 16.9 by axis. Of two sites it is on the one that is lowest at a charge of −1, by 0.04 eV in PBEsol. Its other charges were started only there, and on another site its levels may differ.", "N₂ is taken as no richer than at 1000 K and 1 bar, and all else is at 0 K.", "Only the nearest neighbours are listed, so longer bonds may be left out.", "The remaining notes are on the crystal's structure and ground state.", "r²SCAN+rVV10 puts Cu's and Ag's filled d levels too high, so such a compound's gap is typically 0.6 to 1.1 eV too narrow, and can close.", "With spin–orbit coupling a gap in r²SCAN+rVV10 is usually too narrow, so it needn't be nearer the real one than the gap without."], "caution": "Some of these results are doubtful; see the notes after them.", "values": {"host_band_gap_eV": 1.36, "stable_charges": [0, -1], "transition_levels": [{"charges": "0/-1", "above_valence_band_eV": 0.02, "below_conduction_band_eV": 1.34, "kind": "shallow acceptor"}], "formation_energy_with_fermi_level_at_valence_band_top_eV": {"0": 2.97, "-1": 2.99}, "formation_energy_with_fermi_level_in_mid_gap_eV": 2.31, "growth_for_these_energies": {"favours_the_defect": "most", "chemical_potentials_from_elements_at_0_K_eV": {"N": -1.03, "Te": -0.74}, "in_equilibrium_with": ["elemental Ag", "N₂ gas at 1000 K and 1 bar", "solid BaY₂Te₄ from the Materials Project", "solid BaTe from the Materials Project"]}}, "structure": {"cell": {"a": 4.505, "b": 14.955, "c": 11.417}, "sites": [["Ag", "4c", 0, 0.4683, 0.25], ["Ba", "4c", 0, 0.7551, 0.25], ["Y", "4a", 0, 0, 0], ["Te", "4c", 0, 0.0797, 0.25], ["Te", "8f", 0, 0.3608, 0.0509]], "relaxed_in": "r²SCAN+rVV10", "starting_structure": "a measured one from the Crystallography Open Database"}, "ground_state": {"method": "r²SCAN+rVV10", "program": "our DFT code", "energy_above_hull_meV_per_atom": 0, "magnetic_order": "none"}, "notes_on_the_results": {"notes": ["Aligned by the mean electrostatic potential, HSE06's valence-band top lies 0.25 eV below r²SCAN+rVV10's, and its conduction-band bottom 0.11 eV above r²SCAN+rVV10's, whose gap is 1.01 eV with the supercell's settings. These values leave out spin–orbit coupling, which narrows the ground state's gap by 0.23 eV. Unless it is said below, a deep level stays put while those edges move, so its depth changes by that edge's shift.", "The level (0/−1) is shallow: no deeper state of its hole was found by a search that began in PBEsol, and a hydrogen-like model with a calculated band mass of 0.39 free-electron masses binds it by roughly 0.022 eV.", "At a charge of −1, it has 2 Y at 2.19 Å, 2 Ag at 2.52 Å and 2 Ba at 3.35 to 3.61 Å, where Te had 2 Ag at 2.80 Å, 2 Y at 3.09 Å and 2 Ba at 3.46 Å, and lies 0.3 Å off the site, and 2 Y atoms have moved 0.8 Å towards the defect's site.", "With the Fermi level at the valence-band top, the formation energy is 4.00 eV at a charge of +1. By these runs that charge is never stable, and in a larger cell the defect may not keep it."]}, "run_times": {"this_property": ["Our DFT code, r²SCAN single point, 2 runs (12 atoms): 11 s (24 k-points) and 41 s (120 k-points) on 4 vCPUs.", "Our DFT code, r²SCAN single point with band energies (12 atoms, 24 k-points, bands at 49 k-points): 8 s on 16 vCPUs (AMD EPYC).", "Our DFT code, r²SCAN single point with band energies, 2 runs (12 atoms): 25 s (24 k-points, bands at 8 k-points) and 41 s (81 k-points, bands at 4 k-points) on 4 vCPUs (Intel Xeon).", "Our DFT code, HSE06 single point (12 atoms, 48 k-points): 76 s on 32 vCPUs (AMD EPYC).", "Our DFT code, r²SCAN DFPT Γ-point phonons, permittivity and Born charges with their ground state (12 atoms, 81 k-points, further k-points of its own for the field's response): 1.9 min on 16 vCPUs (AMD EPYC).", "pydefect, finite-size charge corrections, 10 runs: 2 s each on 4 vCPUs (AMD EPYC), summing to 20 s.", "Its runs, timed or not, include those on the perfect crystal, and any on an element, but not those behind its hull of competing phases."]}}